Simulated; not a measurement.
{"formula": "NaLiOsCl6", "space_group": "P-31c", "property": "Mössbauer parameters", "of": {"nucleus": "189Os"}, "method": {"name": "r²SCAN", "program": "dft", "known_error": "These runs use the DFT code's usual PAW data, as the ground state did."}, "notes": ["The parameters are for atoms at rest. Velocities are for the γ ray of 36.2 keV. The coupling is eQVzz, for the ground level's tabulated quadrupole moment Q of +860 mb (Stone, IAEA, INDC(NDS)-0833, 2021).", "The hyperfine field rests on the calculated magnetic order, leaves out its orbital and dipolar parts, which can be as large, and isn't given as a value. It has hardly been tested at this nucleus, and may be several times off.", "The isomer shift is against a source of ¹⁸⁹Ir, from the density at the nucleus by a straight line that is fitted to the measured shifts of 5 sites. So few sites, none of them in an alloy, make the known error itself unsure, and three of them are complex ions, which we calculated in salts of our own choice. We haven't compared this nucleus's calculated couplings with measured ones.", "Spin–orbit coupling is left out, which can move the gradients at and beside Os. In our tests it moved some heavy elements' by next to nothing, and Bi's in Bi₂Se₃ by over half.", "The gradients are those of the magnetic state, whose order, uneven filling of the orbitals or slight distortion can give a site a gradient or an asymmetry that the structure's symmetry forbids.", "The gradient at Os depends on how its open d shell is filled, which spin–orbit coupling, left out here, can change. In our tests on four salts of Fe with nearly degenerate d orbitals, the splittings were mostly 1.6 to 3 times too large.", "The remaining notes are on the crystal's structure and ground state.", "The magnetic orders were compared without spin–orbit coupling, which is strong on Os, and can change which is lowest.", "r²SCAN can choose the wrong magnetic order, or give one to a crystal that really has none."], "caution": "The crystal's structure or ground state is in some doubt; see the notes after the results.", "structure": {"cell": {"a": 6.329, "c": 11.988}, "sites": [["Na", "2b", 0, 0, 0], ["Li", "2c", "1/3", "2/3", 0.25], ["Os", "2d", "2/3", "1/3", 0.25], ["Cl", "12i", 0.0237, 0.3712, 0.6375]], "relaxed_in": "r²SCAN", "starting_structure": "a calculated one from the Alexandria database"}, "values": {"sites": {"Os": {"isomer_shift_mm_per_s": 1.02, "quadrupole_coupling_mm_per_s": 27.23, "Vzz_1e21_V_per_m2": 38.2, "asymmetry": 0.07, "Vzz_axis": "at 40° to its shortest bond (to Cl)", "contact_hyperfine_field_T": null}}}, "ground_state": {"method": "r²SCAN", "program": "dft", "energy_above_hull_meV_per_atom": 10, "magnetic_order": "antiferromagnetic"}, "notes_on_the_results": {"notes": ["At Os the calculation gives a contact hyperfine field of size 53.6 T.", "By Löwdin's projections in the DFT code, Os's d orbitals hold 6.34 electrons, and dxy + dx²−y² − (dxz + dyz)/2 − dz² is +0.62, with z along the axis of Vzz. These counts move charge from anions to cations, so they compare only between sites with like neighbours, and to about 0.03 electron. A positive imbalance makes Vzz more positive, but uneven p orbitals, which aren't counted, often outweigh it.", "The remaining notes are on the crystal's structure and ground state.", "In its magnetic order, a distortion strains the crystal by up to 0.3% and shifts atoms by up to 0.03 Å, which is averaged out in the structure that is given.", "Without a U, the gap in r²SCAN of a compound with moments on an open d shell can be several times too narrow.", "By the formula's charges, its Os has four 5d electrons, and in an octahedron spin–orbit coupling usually leaves such an ion with no moment (J = 0). So the real crystal may well have no moments on Os, and no order of them. In our tests K₂OsBr₆ and Ba₂YIrO₆ kept their moments even with the coupling, though both are really non-magnetic (Warzanowski et al., doi:10.1103/PhysRevB.108.125120, 2023; and Hammerath et al., arXiv:1707.06027, 2017)."]}, "run_times": {"this_property": ["r²SCAN single point with electric field gradients (36 atoms, 54 k-points, spin-polarised): 1.7 min on 16 vCPUs (Intel Xeon).", "r²SCAN single point (36 atoms, 54 k-points, spin-polarised): 75 s on 16 vCPUs (AMD EPYC).", "Together these used 48 vCPU-minutes."]}}